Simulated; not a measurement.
{"formula": "Ti3IrPd2", "space_group": "P4/mmm", "property": "magnetic ordering temperature, exchange couplings and magnons", "method": {"name": "r²SCAN linear response, with a classical Monte Carlo", "program": "The DFT code and UppASD 6.0.2"}, "notes": ["The spins are turned slightly, with all the electrons free to relax, and the energy is mapped on E = −Σ J e·e over pairs of unit vectors, so a positive J favours parallel spins.", "The Curie–Weiss temperature is much rougher than an ordering temperature, and can have the wrong sign where couplings compete.", "A coupling's neighbours are the number of such pairs that an atom of its first site has, on average.", "An element's sites are numbered as they come in the structure.", "The values leave out spin–orbit coupling.", "The remaining notes are on the crystal's structure and ground state.", "r²SCAN can give a metal moments that are too large, or that the real one lacks, and can choose the wrong order."], "caution": "Some of these results are doubtful; see the notes after them.", "structure": {"cell": {"a": 2.868, "c": 11.171}, "sites": [["Ti", "1a", 0, 0, 0], ["Ti", "2g", 0, 0, 0.3423], ["Ir", "1d", 0.5, 0.5, 0.5], ["Pd", "2h", 0.5, 0.5, 0.1697]], "relaxed_in": "r²SCAN", "starting_structure": "a calculated one from the Alexandria database"}, "values": {"neel_temperature_K": 125, "mean_field_temperature_K": 290, "curie_weiss_temperature_K": 220, "model_keeps_the_order": true, "magnon_bandwidth_meV": 494, "fastest_magnon_speed_km_per_s": 12, "mean_spins_with_what_they_induce_μB": {"Ti1": 0.94, "Ti2": 0.53}, "chief_couplings": [{"pair": "Ti1–Ti1", "distance_Å": 2.87, "neighbours": 4, "spins": "parallel", "J_meV": 28.2}, {"pair": "Ti1–Ti1", "distance_Å": 4.06, "neighbours": 4, "spins": "parallel", "J_meV": -6.3}, {"pair": "Ti1–Ti1", "distance_Å": 5.74, "neighbours": 4, "spins": "parallel", "J_meV": -4.2}, {"pair": "Ti2–Ti2", "distance_Å": 2.87, "neighbours": 4, "spins": "parallel", "J_meV": 15.2}, {"pair": "Ti2–Ti2", "distance_Å": 3.52, "neighbours": 1, "spins": "opposed", "J_meV": -2.3}, {"pair": "Ti2–Ti2", "distance_Å": 4.06, "neighbours": 4, "spins": "parallel", "J_meV": -1.9}, {"pair": "Ti1–Ti2", "distance_Å": 3.82, "neighbours": 2, "spins": "opposed", "J_meV": -2.8}, {"pair": "Ti1–Ti2", "distance_Å": 4.78, "neighbours": 8, "spins": "opposed", "J_meV": 1.3}]}, "ground_state": {"method": "r²SCAN", "program": "dft", "energy_above_hull_meV_per_atom": 38, "magnetic_order": "antiferromagnetic", "kind_of_order_is_decided_in_this_method": false}, "notes_on_the_results": {"notes": ["In this calculation it is a metal.", "All of one atom's couplings add up to: Ti1 +77.9, Ti2 +55.6 meV. In such a sum each counts as positive where it favours this order. The model fades them out between 12 and 24 Å, and each sum is of the faded ones, though the chief couplings are given whole. In the model, parallel spins lie 8.2 meV per spin above this order, with the structure held.", "In the model this order is stable against every small turn, so no spiral, canting or other order lies lower.", "Moments this small change their size as they turn, which the model leaves out, so the temperatures may be wrong by a factor of two or more. Couplings that oppose this order cancel 42% of those that favour it. The Monte Carlo's figure is sensitive to errors in that share.", "The magnons are from linear spin-wave theory without anisotropy. The long waves' speed in the slowest direction couldn't be settled. The higher magnons would be broadened by the electrons' spin flips. The model holds these small moments at a fixed size, so its magnons may be far off.", "The response is on a k-mesh of 867 points, with a smearing of 0.1 eV.", "A metal's distant couplings converge slowly. In our test on 142 metals of up to 16 atoms, by the force theorem, a k-mesh 1.5 times as fine, with the couplings faded out by 36 Å, changed the mean-field temperature by a median 1%. It changed those stiffnesses and magnon speeds that we would give as values by a median 3%, and one in ten by over 14%, and it reversed the order's stability against small turns in 9 of the metals.", "The remaining notes are on the crystal's structure and ground state.", "The magnetic order is undecided, since the lowest states are too close to rank with confidence."]}, "run_times": {"this_property": ["r²SCAN single point (12 atoms, 98 k-points, spin-polarised, light settings): 14 s on 4 vCPUs (AMD EPYC).", "r²SCAN single point with exchange couplings (12 atoms, 867 k-points, spin-polarised): 37 min on 16 vCPUs (Intel Xeon).", "UppASD, classical Heisenberg Monte Carlo temperature scan with the model's ground state and spin waves (6 spins and 5,736 couplings per cell, supercells of some thousands of spins): 12 min on 4 vCPUs (AMD EPYC).", "Together these used 11 vCPU-hours."]}}